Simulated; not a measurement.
{"formula": "LaHfTiIr2", "space_group": "I-4m2", "property": "optical response and colour of a metal", "method": {"name": "r²SCAN", "program": "dft", "known_error": "In our tests on 21 metals, its reflectance near 633 nm missed the measured one by 4 percentage points in the median, but by 19 to 28 in copper, TiN and AuAl₂, and in an earlier test by 38 in VN."}, "notes": ["The spectrum is that of independent particles, without local fields or spin–orbit coupling. The free electrons' damping isn't calculated, but taken as 0.1 eV. The transitions between bands are smeared by 0.1 eV, and their lifetimes, which would smooth peaks and dips, are left out.", "A reflectance is a flat surface's at normal incidence, and the colour is that of its mirror reflection in daylight. They and ε are means over polarisations. The film is free-standing and has that mean ε, and the sunlight is AM1.5G. The sphere is far smaller than the wavelength, and a value for a range is a mean over photon energy. The dip is the lowest clear local minimum from 390 to 750 nm, and its place is only rough.", "r²SCAN misplaces the f levels of La, so the transitions from or to them are unreliable.", "The lowest plasmon is taken as the first energy at which ε₁ rises through zero with an ε₂ under 2, or under 5 if that zero is sharp. The strongest peak of energy loss can lie far higher. Over 8 eV ε₁ often grazes zero, so the plasmon can be many eV wide, and another zero could have counted. Its energy hasn't been tested against measurement."], "values": {"unscreened_plasma_energy_of_free_electrons_eV": 3.42, "least_unscreened_plasma_energy_over_polarisations_eV": 2.92, "polarisation_of_plasmon_and_onset": "across c", "lowest_plasmon_eV": 12.64, "interband_onset_eV": null, "reflectance_percent": {"450 nm": 43, "550 nm": 47, "633 nm": 55, "650 nm": 56}, "permittivity_at_633_nm": {"ε1": -2.5, "ε2": 21}, "dip_in_reflectance": {"wavelength_nm": 460, "reflectance_percent": 43}, "interband_ε2": {"0.5 eV": 59, "0.75 eV": 30, "1 eV": 25, "1.25 eV": 22, "1.5 eV": 25, "2 eV": 20, "3 eV": 14, "5 eV": 12}, "plasmonic_quality_−ε1/ε2_at_633_nm": 0.12, "colour_CIELAB": {"L*": 75, "a*": 3, "b*": 6, "C*": 6}, "sunlight_absorbed_by_an_opaque_piece_percent": 46, "daylight_through_a_10_nm_film_percent": 28, "width_of_hyperbolic_range_eV": 0.0, "absorption_of_a_small_sphere_in_water_um2_per_um3": {"400 to 700 nm": 14, "700 to 1350 nm": 5.5}, "mean_interband_ε2_from_800_to_2500_nm": 28}, "structure": {"cell": {"a": 4.402, "c": 10.976}, "sites": [["La", "2a", 0, 0, 0], ["Hf", "2c", 0, 0.5, 0.25], ["Ti", "2d", 0, 0.5, 0.75], ["Ir", "4e", 0, 0, 0.379]], "relaxed_in": "r²SCAN", "starting_structure": "a calculated one from the Alexandria database"}, "ground_state": {"method": "r²SCAN", "program": "dft", "energy_above_hull_meV_per_atom": 20, "magnetic_order": "none"}, "notes_on_the_results": {"notes": ["The free electrons' plasma energy is 3.42 eV (3.6 across c and 2.9 along c). The plasmon is given for light polarised across c, where the crystal conducts best. That polarisation's ε₁ first rises through zero at 1.27 eV, but with an ε₂ of 21 that is too damped to count as a plasmon. The lowest zero that is sharp, or has little loss, is the plasmon at 12.64 eV.", "Up to 8 eV, the mean ε₂ of the transitions between bands has a local peak of 17 at 3.3 eV. For light polarised across c, the ε₂ of the transitions between bands is already over 1 at 0.3 eV, the lowest energy that is looked at, so no onset is given. A clear window, in which it stays under 1 just above the plasmon, is looked for only where the plasmon lies under 5 eV.", "At 633 nm, by axis, ε is −0.31 + 15i across c and −6.9 + 34i along c. Depending on the polarisation, it reflects 49% across c and 66% along c, a contrast of 16 points by the unrounded values.", "The absorption of a small sphere of it in water has no strong, clear peak between 0.5 and 5 eV, but rises to 41 μm² per μm³ by 5 eV. The sphere's plasmon needs ε₁ near −3.5 and a small ε₂.", "From 1.99 eV to 2.91 eV, ε₁ is negative for one polarisation and positive for another, and that is the widest of several such stretches. But to count as hyperbolic it has to be larger in size than ε₂ in both, and no such range is 0.05 eV wide. Within that stretch it comes nearest at 2.21 eV, where ε is 3.5 + 12i across c and −5.8 + 20i along c."]}, "run_times": {"this_property": ["r²SCAN single point with independent-particle optics (5 atoms, 576 k-points, 106 bands, k·p interpolation between the k-points): 84 s on 4 vCPUs (AMD EPYC)."]}}